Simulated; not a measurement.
{"step": "Si• + H₂ → Si–H + H", "site": "a dangling bond on Si, backed by three N", "place": "1.0 Å into the amorphous Si₃N₄ from interface 2, the N face, (000-1), of Al₀.₂₅Ga₀.₇₅N under Si₃N₄", "stack": "Si₃N₄ on the polar faces of Al₀.₂₅Ga₀.₇₅N", "series": ["a molecule that passivates one dangling bond and frees an H atom (at H168, a dangling bond on Si, backed by three N) in a stack of Si₃N₄ on the polar faces of Al₀.₂₅Ga₀.₇₅N, by the molecule", "the step X• + H₂ → X–H + H (X is the site's own atom), at the dangling bonds in a stack of Si₃N₄ on the polar faces of Al₀.₂₅Ga₀.₇₅N", "X• + H₂ → X–H + H (X is the site's own atom), at the dangling bond that H168 leaves in a stack of Si₃N₄ on the polar faces of Al₀.₂₅Ga₀.₇₅N, and in stacks of the same bonding, by the channel's share of Al"], "model": "The clean cell has 292 atoms and is 11.5 × 11.5 Å in the plane. It repeats 12 Å of Al₀.₂₅Ga₀.₇₅N and 11 Å of amorphous Si₃N₄, with no vacuum. In the plane the Al₀.₂₅Ga₀.₇₅N has r²SCAN's lattice constant of GaN (a = 3.184 Å). About a quarter of each plane's cations are Al, at random, but its band edges are an ordered alloy's. The film is one small network of about 3.0 g/cm³, which stands in for the glass. 10% of its atoms are H, which its band edges and permittivity leave out. Interface 1 has ten Ga–N and three Al–N bonds to the film. Interface 2 has seven N–Si bonds to the film, with three threefold N atoms left unbonded to it. Both faces' bonding was chosen by counting electrons, to fill every bond and to offset the crystal's polarisation. In r²SCAN the highest filled level, which lies mostly on N in the film, is 0.5 eV over the channel's valence edge. The cell has one twofold N atom, five fourfold N atoms and one fivefold Si atom. The cell has the bonds of a model of Si₃N₄ on the polar faces of GaN. That is one of 48 networks that were annealed by switching bonds under a model of springs, with 21 H atoms on chosen sorts of site. The learned potential PET-MAD relaxed the lowest, and r²SCAN chose among eight for a low energy, a clean gap, a small field in the channel and a usual density. The cell was aged until 47 anneals and pushes with PET-MAD proposed nothing that r²SCAN put 0.01 eV lower. r²SCAN then relaxed its atoms and its period. A real interface has many local structures, and this is only one.", "method": "Plane-wave PAW DFT in our DFT code, with waves that fade out about a cutoff of 510 eV and end at 561, the one k-point (¼, ¼, ¼) and 0.01 eV of Gaussian smearing. A model of springs sketched routes for this step, with its possible partners and the sides from which they meet. A learned potential followed those, and proposed 2 routes. The meta-GGA r²SCAN took a single point at each one's top, and relaxed the ends of each, with all atoms free in a fixed lattice. It ran a climbing-image nudged elastic band of five inner images on 2 of them, and the one with about the lowest top is given, with a preference for the named bonds and for low ends. The screened hybrid HSE06 then relaxed that route's ends and band again. The values in the double range-separated hybrid HISS and the long-range corrected hybrid LC-ωPBE are single points on HSE06's structures. The values in r²SCAN+rVV10 and the GGA RPBE are single points on r²SCAN's structures. The periodic images of each stage's fitted dipole are removed by this study's own model of layered dielectrics. Every functional's start, top and end were solved with a search for lower electronic states. This is one step at one site of one model, and another mechanism can be lower. The energies have no vibrations, tunnelling or temperature.", "known_errors": "Against 10 measured activation energies of H₂'s reaction with dangling bonds and of the H's loss, with zero-point terms, HSE06 was 0.35 eV off on average (16% of their size). That missed our marks, but beat predicting no change between like cases. The others' mean misses were: HISS 0.36 eV (17%), r²SCAN 0.39 eV (18%). At the Si and Ge of a channel, its barriers counted from H₂ in the gas were on average 0.33 eV too low (21%), and its energies to free an H atom 0.48 eV too high (18%). Some of the measured barriers count from H₂ dissolved in the oxide, which could move that first error by 0.1 eV (6%) either way. Those are all in Si, SiGe, SiC or SiO₂, and no other material's, passivant's or step's energy was checked. In 162 cases drawn at random, a wider search from another seed found a top over 0.1 eV lower in r²SCAN for 11, by up to 1.05 eV (65% of its barrier). In 124 cases, VASP's r²SCAN barrier on the same structures differed by 0.01 eV on average (0.9%). A site alone was relaxed once from the clean stack's structure, with no search for lower forms. ", "notes": ["In r²SCAN another route's end, with the products placed otherwise, lies 0.18 eV under this one's, so the barrier from there is that much higher."], "conventions": "The reaction energy is the end's less the start's. Each is this route's own local minimum, with the reactants or the products side by side, and their lowest form can lie well under it. Atoms keep their numbers in the clean stack, but for added ones and the site's own H, which follow those, and z runs across the layers. Each near atom is given in one periodic image, so a bond may cross the cell's edge. An IAO charge is an atom's charge in our DFT code's intrinsic atomic orbitals.", "bonds_in_HSE06": {"broken": ["H293–H294"], "formed": ["Si167–H293"]}, "barrier_eV": {"HSE06": 0.57, "HISS": 0.58, "LC-ωPBE": 0.6, "r²SCAN": 0.57, "r²SCAN+rVV10": 0.57, "RPBE": 0.64}, "reverse_barrier_eV": {"HSE06": 0.12, "HISS": 0.17, "LC-ωPBE": 0.21, "r²SCAN": 0.13, "r²SCAN+rVV10": 0.14, "RPBE": 0.08}, "reaction_energy_eV": {"HSE06": 0.45, "HISS": 0.41, "LC-ωPBE": 0.39, "r²SCAN": 0.44, "r²SCAN+rVV10": 0.43, "RPBE": 0.57}, "eV over the neutral dangling bond alone and H₂ in the gas": {"start": {"HSE06": 0.2, "HISS": 0.13, "LC-ωPBE": 0.15, "r²SCAN": 0.12, "r²SCAN+rVV10": 0.0, "RPBE": 0.49}, "top": {"HSE06": 0.77, "HISS": 0.71, "LC-ωPBE": 0.74, "r²SCAN": 0.69, "r²SCAN+rVV10": 0.58, "RPBE": 1.13}, "end": {"HSE06": 0.65, "HISS": 0.54, "LC-ωPBE": 0.54, "r²SCAN": 0.56, "r²SCAN+rVV10": 0.43, "RPBE": 1.05}}, "eV over the neutral passivated site alone and a free H atom": {"start": {"HSE06": -0.4, "HISS": -0.36, "LC-ωPBE": -0.34, "r²SCAN": -0.59, "r²SCAN+rVV10": -0.68, "RPBE": -0.38}, "top": {"HSE06": 0.18, "HISS": 0.21, "LC-ωPBE": 0.26, "r²SCAN": -0.02, "r²SCAN+rVV10": -0.11, "RPBE": 0.26}, "end": {"HSE06": 0.06, "HISS": 0.05, "LC-ωPBE": 0.05, "r²SCAN": -0.15, "r²SCAN+rVV10": -0.25, "RPBE": 0.18}}, "reaction_energy_between_the_separated_parts_eV": {"HSE06": 0.59, "HISS": 0.5, "LC-ωPBE": 0.49, "r²SCAN": 0.71, "r²SCAN+rVV10": 0.68, "RPBE": 0.87}, "agreement_of_the_functionals": {"spread_of_the_barrier": "0.07 eV, or 12% of HSE06's barrier", "all_give_the_reaction_energy_one_sign": true}, "paths": {"HSE06": {"distance_along_it_angstrom": [0.0, 0.77, 1.47, 2.28, 3.13, 3.82, 4.93], "uncorrected_energy_eV": [0.0, 0.07, 0.01, 0.09, 0.24, 0.57, 0.45], "lengths_angstrom": {"Si167–H293": [3.21, 2.84, 3.32, 2.57, 2.1, 1.53, 1.47], "H293–H294": [0.75, 0.74, 0.75, 0.75, 0.78, 1.3, 2.35]}}, "r²SCAN": {"distance_along_it_angstrom": [0.0, 0.69, 1.34, 2.12, 2.71, 3.36, 4.09], "uncorrected_energy_eV": [0.0, 0.07, 0.12, 0.28, 0.57, 0.48, 0.44], "lengths_angstrom": {"Si167–H293": [3.21, 2.83, 2.45, 2.04, 1.55, 1.48, 1.47], "H293–H294": [0.75, 0.74, 0.75, 0.79, 1.26, 2.04, 2.37]}}}, "hydrogen's_vibrations_in_r²SCAN": {"moving_atoms_with_all_others_held": ["H293", "H294"], "harmonic_modes_per_cm": {"start": [288, 344, 455, 499, 577, 4319], "top": ["738i", 332, 432, 659, 990, 1647], "end": [254, 391, 448, 781, 937, 2209], "H₂ in the gas": [4437]}, "zero_point_energy_to_add_eV": {"barrier": {"H": -0.15, "D": -0.106}, "top_over_H₂_in_the_gas": {"H": -0.02, "D": -0.02}, "reverse_barrier": {"H": -0.06, "D": -0.042}, "reaction_energy": {"H": -0.091, "D": -0.064}}}, "rates": {"about": "Estimates as (kT/h) exp(−barrier/kT), with any zero-point term above, and with no entropy or tunnelling. They are for atoms that already lie as at that end, so the supply of a reactant isn't in them. A barrier under 0.15 eV has none, nor has a path with no top between its ends, or an end that is held or that lies over a dip. The isotope ratio is from the harmonic partition functions of the modes above. An error of 0.1 eV is a factor of 18 at 125 °C, and of 6 at 400 °C.", "forward at 125 °C": {"log10_per_second": {"HSE06": 7.6, "HISS": 7.5, "LC-ωPBE": 7.2, "r²SCAN": 7.6, "r²SCAN+rVV10": 7.6, "RPBE": 6.7}, "spread_in_decades": 0.9, "rate_over_that_with_D_for_every_moving_H": 4.9}, "forward at 400 °C": {"log10_per_second": {"HSE06": 10.0, "HISS": 9.9, "LC-ωPBE": 9.8, "r²SCAN": 10.0, "r²SCAN+rVV10": 10.0, "RPBE": 9.5}, "spread_in_decades": 0.5, "rate_over_that_with_D_for_every_moving_H": 2.9}}, "electrons_in_HSE06": {"gap of Al₀.₂₅Ga₀.₇₅N, eV": 3.72, "start": {"iao_charges": {"H293": 0.02, "H294": -0.02, "Si167": 1.09}, "hirshfeld_spins": {"Si167": 0.56}, "localised orbitals over the valence edge of Al₀.₂₅Ga₀.₇₅N": [{"eV": 1.78, "spin": "up", "filling": 1.0, "largest_shares": {"Si167": 0.46, "N8": 0.09, "N248": 0.09, "N259": 0.07}}, {"eV": 4.4, "spin": "down", "filling": 0.0, "largest_shares": {"Si167": 0.23, "N8": 0.04, "N248": 0.04}}]}, "top": {"iao_charges": {"H293": -0.14, "H294": -0.04, "Si167": 1.28}, "hirshfeld_spins": {"H294": 0.51, "Si167": 0.14}, "localised orbitals over the valence edge of Al₀.₂₅Ga₀.₇₅N": [{"eV": 1.21, "spin": "up", "filling": 1.0, "largest_shares": {"H294": 0.36, "H293": 0.15, "N5": 0.07, "Si167": 0.07}}, {"eV": 4.36, "spin": "down", "filling": 0.0, "largest_shares": {"H294": 0.43, "H293": 0.11, "Si167": 0.09}}]}, "end": {"iao_charges": {"H293": -0.17, "H294": -0.03, "Si167": 1.27}, "hirshfeld_spins": {"H294": 0.66, "N5": 0.1}, "localised orbitals over the valence edge of Al₀.₂₅Ga₀.₇₅N": [{"eV": 1.06, "spin": "up", "filling": 1.0, "largest_shares": {"N5": 0.41, "H294": 0.28}}, {"eV": 4.88, "spin": "down", "filling": 0.0, "largest_shares": {"H294": 0.42, "N5": 0.07}}]}}, "ends_in_HSE06": {"start": [{"atom": "H293", "bonds_angstrom": {"H294": 0.748}}, {"atom": "H294", "bonds_angstrom": {"H293": 0.748}}, {"atom": "Si167", "bonds_angstrom": {"N259": 1.763, "N8": 1.769, "N248": 1.82}, "bond_angles_degrees": [108.8, 110.4, 114.0]}], "end": [{"atom": "H293", "bonds_angstrom": {"Si167": 1.475}}, {"atom": "H294", "bonds_angstrom": {}}, {"atom": "Si167", "bonds_angstrom": {"H293": 1.475, "N259": 1.754, "N8": 1.758, "N248": 1.807}, "bond_angles_degrees": [103.7, 106.0, 109.3, 110.7, 112.3, 114.8]}]}, "near_atoms_in_HSE06_angstrom": {"start": {"H294": [-0.71, 0.74, 0.07], "H293": [-0.86, 0.09, 0.42], "H163": [0.81, 1.13, 1.45], "N271": [0.72, 1.2, -2.13], "Si227": [0.09, -0.45, -2.57], "Si167": [1.59, -1.98, 0.54], "N11": [0.78, 1.09, 2.47], "N288": [-1.62, -0.88, -2.14], "N5": [-1.37, -1.14, 2.52], "Al23": [0.3, -0.68, 3.0], "N273": [1.24, -1.82, -2.19], "N259": [0.33, -3.1, 0.03], "H164": [-2.28, 1.94, 1.38], "N256": [-1.03, 3.16, -0.74], "N8": [1.62, -1.91, 2.3], "N175": [-3.49, 0.62, -0.86], "Si195": [0.72, -3.37, -1.63], "Ga21": [-2.69, 0.1, 2.92], "N248": [3.18, -2.43, -0.22], "H174": [3.78, 0.59, 1.45], "Si189": [2.93, -2.69, -1.95], "Ga26": [3.37, -1.37, 2.98], "Ga20": [1.21, -3.76, 2.93]}, "top, those over 0.1 Å from the start": {"H294": [0.0, 0.0, 0.0], "H293": [1.14, -0.61, 0.15]}, "end, those over 0.1 Å from the start": {"H294": [-0.94, -0.11, 0.54], "H293": [1.32, -0.6, 0.14]}}, "other_routes_in_r²SCAN": ["Its top lies 0.02 eV over the given one's."], "run_times": ["r²SCAN relaxation in our DFT code (292 atoms): 58 s on 16 vCPUs (AMD EPYC).", "r²SCAN single point with a search for lower states in our DFT code, 5 runs (291 to 293 atoms): 137 to 385 s each on 16 vCPUs (AMD EPYC, Intel Xeon).", "sketches of the reaction's routes from a model of springs: 5 s on 2 vCPUs (Intel Xeon).", "searches for saddles and their ends with a learned potential, and not DFT (293 atoms): 29 s on one shared H100.", "r²SCAN single point in our DFT code, 2 runs (293 atoms): 117 to 231 s each on 16 vCPUs (Intel Xeon).", "r²SCAN relaxation of a reaction's end in our DFT code, 5 runs (291 to 293 atoms): 152 to 871 s each on 16 vCPUs (AMD EPYC, Intel Xeon).", "r²SCAN elastic band in our DFT code, 2 runs (293 atoms): 1,427 to 2,328 s each on 32 vCPUs (Intel Xeon).", "HSE06 relaxation in our DFT code (292 atoms): 342 s on 16 vCPUs (AMD EPYC).", "HSE06 single point with a search for lower states in our DFT code, 5 runs (291 to 293 atoms): 33 to 44 s each on one H200.", "HSE06 relaxation of a reaction's end in our DFT code, 3 runs (291 to 293 atoms): 21 to 31 s each on one H200.", "HSE06 elastic band in our DFT code (293 atoms): 218 s on one H200.", "HISS single point with a search for lower states in our DFT code, 5 runs (291 to 293 atoms): 46 to 72 s each on one H200.", "RPBE single point with a search for lower states in our DFT code, 5 runs (291 to 293 atoms): 109 to 463 s each on 16 vCPUs (AMD EPYC, Intel Xeon).", "r²SCAN+rVV10 single point with a search for lower states in our DFT code, 5 runs (291 to 293 atoms): 225 to 358 s each on 16 vCPUs (Intel Xeon).", "LC-ωPBE single point with a search for lower states in our DFT code, 5 runs (291 to 293 atoms): 66 to 85 s each on one H200.", "r²SCAN displacements of hydrogen in our DFT code, 3 runs (293 atoms): 579 to 924 s each on 16 vCPUs (AMD EPYC, Intel Xeon)."]}